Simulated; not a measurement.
{"formula": "C8H10N16O5", "space_group": "C2/c", "property": "relaxed structure and formation energy", "method": {"name": "r²SCAN+rVV10", "program": "dft", "known_error": "On molecular and organic crystals with hydrogen in our tests, none with a Hubbard U, it put 14 formation energies 0.1 eV per atom below their measured enthalpies, and made volumes 5% too small, on average. Its competing phases and elements may have used any of our builds. Put on one zero, their energies agreed within 0.13 meV per atom in nine of ten, but about one magnetic run in fifty ended in another state."}, "notes": ["The hull is built from a list of measured and predicted phases of these elements, in the same method. Most of those were relaxed by a learned potential and then loosely by DFT, which in a few left the potential's cell as it was.", "The formation energy leaves out zero-point energy, which matters with so much hydrogen, and in our tests those of compounds rich in N–H bonds lay 0.06 to 0.19 eV per atom below their measured enthalpies.", "The cohesive energy is relative to free atoms, and not to free molecules.", "An organic compound can lie far above the hull and still keep, since its bonds change only over high barriers.", "The groups are judged by their atoms' distances, and leave out bonds to metals.", "A label such as C1 counts that element's sites, in the structure's order.", "The formation energy is relative to graphite, H₂ molecules, O₂ molecules and N₂ molecules.", "Our list of phases has no other structure of this formula, so none was compared.", "In a crystal of molecules, the gap in r²SCAN+rVV10 was typically 35 to 45% narrower than by G₀W₀ in our tests."], "values": {"formation_energy_eV_per_atom": -0.063, "energy_above_hull_meV_per_atom": 391, "cohesive_energy_eV_per_atom": 4.58, "band_gap_eV": 2.3, "gap_is_direct": false, "least_direct_gap_eV": 2.34, "density_g_per_cm3": 1.93, "volume_Å3_per_atom": 9.04, "magnetic_order": "none", "covalent_groups_of_non_metals_per_formula_unit": {"C4H4N8O2": 2, "H2O": 1}, "dimensions_of_bonding": 0, "is_polar": false, "nearest_neighbours_Å": {"H–O": 0.97, "H–N": 1.01, "O–N": 1.24, "N–N": 1.31, "C–N": 1.32}, "neighbours": {"C1 and C2": "1 N at 1.32 to 1.41 Å and 2 C at 1.42 to 1.45 Å", "C3 and C4": "2 N at 1.33 to 1.34 Å and 1 C at 1.43 to 1.45 Å", "H1": "1 O at 0.97 Å, facing 1 N at 2.11 Å (O–H···N 175°)", "H2 and H3": "1 N at 1.01 to 1.02 Å, facing 1 O at 1.90 to 1.94 Å (N–H···O 118 to 124°)", "H4": "1 N at 1.02 Å, facing 1 N at 2.05 Å (N–H···N 172°)", "H5": "1 N at 1.02 Å, facing 1 N at 1.92 Å (N–H···N 155°)", "O1": "2 H at 0.97 Å (107° apart)", "O2 and O3": "1 N at 1.24 Å", "N1": "2 O at 1.24 Å (121° apart) and 1 C at 1.41 Å", "N2 and N3": "2 H at 1.01 to 1.02 Å (116 to 122° apart) and 1 C at 1.32 to 1.33 Å", "N4 and N5": "2 N at 1.31 to 1.34 Å (105 to 112° apart)", "N6 and N8": "1 C at 1.33 to 1.34 Å and 1 N at 1.33 Å (C–N–N 106 to 114°)", "N7": "2 N at 1.33 and 1.34 Å and 1 C at 1.34 Å"}, "lowest_mixture_of_other_formulas": [{"formula": "N2", "space_group": "P4_2/mnm", "share_of_atoms": 0.346, "formation_energy_eV_per_atom": -0.047, "structure_is_from": "the Materials Project"}, {"formula": "NH4HCO3", "space_group": "Pccn", "share_of_atoms": 0.321, "formation_energy_eV_per_atom": -0.965, "structure_is_from": "the Materials Project"}, {"formula": "NH4CH2O2N", "space_group": "Ibam", "share_of_atoms": 0.176, "formation_energy_eV_per_atom": -0.731, "structure_is_from": "the Materials Project"}, {"formula": "C", "share_of_atoms": 0.157}], "energy_above_that_mixture_meV_per_atom": 391}, "structure": {"cell": {"a": 11.917, "b": 4.668, "c": 25.43, "beta": 94.68}, "sites": [["C", "8f", 0.1244, 0.2395, 0.3971], ["C", "8f", 0.1631, 0.2078, 0.3463], ["C", "8f", 0.1655, 0.0519, 0.4401], ["C", "8f", 0.2435, 0.0173, 0.8426], ["H", "8f", 0.0414, 0.0712, 0.7278], ["H", "8f", 0.0754, 0.2172, 0.4979], ["H", "8f", 0.0784, 0.5192, 0.3024], ["H", "8f", 0.1673, 0.0711, 0.0159], ["H", "8f", 0.1764, 0.3273, 0.27], ["O", "4e", 0, 0.8042, 0.25], ["O", "8f", 0.0066, 0.4829, 0.4486], ["O", "8f", 0.0188, 0.3736, 0.8685], ["N", "8f", 0.0463, 0.4597, 0.4054], ["N", "8f", 0.1316, 0.0678, 0.4885], ["N", "8f", 0.1348, 0.3558, 0.3032], ["N", "8f", 0.1389, 0.1674, 0.1775], ["N", "8f", 0.1506, 0.1273, 0.1272], ["N", "8f", 0.2026, 0.3826, 0.1974], ["N", "8f", 0.2246, 0.3262, 0.1144], ["N", "8f", 0.2419, 0.1547, 0.9341]], "relaxed_in": "r²SCAN+rVV10", "before_relaxation": {"source": "a measured one from the Crystallography Open Database", "space_group": "C2/c", "cell": {"a": 12.204, "b": 4.676, "c": 25.698, "beta": 93.48}, "sites": [["C", "8f", 0.1258, 0.2344, 0.3977], ["C", "8f", 0.1643, 0.2059, 0.3475], ["C", "8f", 0.1669, 0.0481, 0.4402], ["C", "8f", 0.244, 0.0177, 0.843], ["H", "8f", 0.038, 0.097, 0.7302], ["H", "8f", 0.08, 0.208, 0.4981], ["H", "8f", 0.087, 0.499, 0.3074], ["H", "8f", 0.164, 0.051, 0.0098], ["H", "8f", 0.172, 0.317, 0.2761], ["O", "4e", 0, 0.7932, 0.25], ["O", "8f", 0.0058, 0.4703, 0.4491], ["O", "8f", 0.0207, 0.3814, 0.87], ["N", "8f", 0.0469, 0.4508, 0.4062], ["N", "8f", 0.1325, 0.0668, 0.4883], ["N", "8f", 0.1363, 0.3529, 0.3047], ["N", "8f", 0.1394, 0.171, 0.178], ["N", "8f", 0.151, 0.1286, 0.1279], ["N", "8f", 0.2022, 0.3882, 0.1973], ["N", "8f", 0.2245, 0.3275, 0.115], ["N", "8f", 0.2413, 0.1558, 0.9343]]}}, "measured": ["Measured at 100 K: a = 12.204 Å, b = 4.676 Å, c = 25.698 Å and β = 93.48° (Chen et al., Chemical communications (Cambridge, England), 2020; COD 7125723). The relaxed volume is 3.7% smaller. In the measured cell, the relaxed fractional coordinates put every atom but H within 0.07 Å of its measured place, and every H within 0.19 Å. A measured place of H is often rough, above all where it was found with X-rays, which hardly see H and put it too near the atom that it is bonded to."], "notes_on_the_results": {"notes": ["DFT reaches this structure both by itself and after a learned potential has taken the relaxation's first steps. No distortion of lower symmetry was looked for, except any that an order of spins or orbitals brings, so the crystal may be unstable against one.", "The strongest bonds, judged by their lengths, form separate C₄H₄O₂N₈ and H₂O groups, and the shortest contact between those is H–N at 1.92 Å. That joins two of one kind of part, and not parts of different kinds. Between atoms other than H it is O–O at 2.64 Å.", "No moments survive from a start with parallel spins.", "The band gap is indirect, from Γ to the zone-boundary point k = (0.5, 0.5, −0.5). The least direct gap lies at the zone-boundary point k = (0.5, 0.5, −0.5). Here k is in the reciprocal axes of the conventional cell."]}, "run_times": {"relaxation_and_ground_state": ["The learned potential PET-MAD, first guess at the structure, which DFT may not use (78 atoms): 33 s on 4 vCPUs (AMD EPYC).", "r²SCAN+rVV10 single point, 2 runs (78 atoms, spin-polarised): 19 s (25 k-points) and 24 s (15 k-points) on 16 vCPUs.", "r²SCAN+rVV10 relaxation, 4 runs (78 atoms): from 17 s (15 k-points, 14 steps) to 39 s (80 k-points, 2 steps) on 16 vCPUs, summing to 2.2 min.", "r²SCAN+rVV10 single point with band energies, 2 runs (78 atoms, 25 k-points): 33 s (bands at 30 k-points) and 35 s (bands at 43 k-points) on 16 vCPUs (Intel Xeon).", "Together these used 67 vCPU-minutes."]}}